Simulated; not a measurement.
{"formula": "GaAl2As3", "space_group": "Cc", "property": "point defect", "of": {"defect": "Ga on Al's site", "site": ["Al", "4a", 0.4993, 0.0834, 0.4999]}, "method": {"name": "HSE06 supercell at one k-point, with the atoms held where r²SCAN left them after a search in PBEsol, and corrected for its size", "program": "VASP 6.6.1, with our DFT code for the band gap and the permittivities, and pydefect 0.10.1 for the correction", "known_error": "This sort of defect wasn't checked systematically, but donors' levels deeper than 0.1 eV were 0.3 eV from measured ones on average, and anion vacancies' 0.5 eV."}, "notes": ["VASP then ran HSE06 on one of the defect's structures and on the perfect cell, with the atoms held. Those are the states that were stable in r²SCAN or might become so, and the hybrid hasn't tested any other charge. The valence-band top is the perfect cell's highest level, moved by r²SCAN's step from its k-point to the true top, and the gap of 2.1 eV is HSE06's by our DFT code.", "An electron that might trap itself beside it wasn't sought. Only the nearest neighbours are listed, so longer bonds may be left out.", "The remaining notes are on the crystal's structure and ground state.", "The gap in r²SCAN is typically 20 to 30% too narrow, by our tests."], "values": {"host_band_gap_eV": 2.08, "stable_charges": [0], "transition_levels": []}, "structure": {"cell": {"a": 6.948, "b": 12.043, "c": 6.948, "beta": 109.41}, "sites": [["Ga", "4a", 0, 0.0831, 0], ["Al", "4a", 0.0001, 0.2499, 0.4999], ["Al", "4a", 0.4993, 0.0834, 0.4999], ["As", "4a", 0.3745, 0.4166, 0.1248], ["As", "4a", 0.3749, 0.2501, 0.6251], ["As", "4a", 0.3752, 0.0834, 0.125]], "relaxed_in": "r²SCAN", "starting_structure": "a calculated one from the Alexandria database"}, "ground_state": {"method": "r²SCAN", "program": "our DFT code", "energy_above_hull_meV_per_atom": 3, "magnetic_order": "none"}, "notes_on_the_results": {"notes": ["Charges from +2 to −2 were calculated, in a supercell of 48 atoms whose images lie 10.6 Å apart. There, at one mean-value k-point, away from Γ, VASP relaxed 17 defect structures with PBEsol, and then, with r²SCAN, the best at each charge that the defect held. A relaxation stops, often at its first step in the second functional, once it is predicted to gain under 4 meV more in the first or 8 meV in the second, and that gain is counted. One that runs out of steps may have up to 50 meV left. The size correction (after Kumagai and Oba) uses a static permittivity of 11.2. Of two sites it is on the one that is lowest at a charge of 0, by 0.00 eV in PBEsol. Its other charges were started only there, and on another site its levels may differ.", "The defect is neutral at every Fermi level, with no level found in the gap. No positive state was found to be stable in the gap. No negative state was found to be stable in the gap.", "Counting from the valence-band top, the study from r²SCAN's energies, in the same gap, has no level in the gap.", "At a charge of 0, it has 4 As at 2.46 Å, where Al had 4 As at 2.46 Å."]}, "run_times": {"this_property": ["Our DFT code, r²SCAN single point (12 atoms, 36 k-points): 12 s on 4 vCPUs (AMD EPYC).", "Our DFT code, HSE06 single point with band energies (12 atoms, 36 k-points, bands at 1 k-point): 69 s on 16 vCPUs (AMD EPYC).", "Our DFT code, r²SCAN single point with band energies (12 atoms, 80 k-points, bands at 4 k-points): 15 s on 4 vCPUs (AMD EPYC).", "Our DFT code, r²SCAN DFPT Γ-point phonons, permittivity and Born charges with their ground state (12 atoms, 4×4×4 k-mesh, 6×6×6 k-mesh for the density and further k-points of its own for the field's response): 83 s on 16 vCPUs (AMD EPYC).", "pydefect, finite-size charge corrections, 14 runs: 1 to 2 s each on 4 vCPUs (AMD EPYC), summing to 26 s.", "Its runs, timed or not, include those on the perfect crystal, and the semilocal search for the defect's structures."]}}